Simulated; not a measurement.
{"formula": "Ti4WCo5", "space_group": "P4/mmm", "property": "electric field gradients and quadrupole couplings", "method": {"name": "r²SCAN", "program": "dft", "known_error": "In our tests on 74 crystals, none a known magnet or with a U, 83 quadrupole couplings lay typically 10% from the measured ones, but small ones can be far off, and in four salts with nearly degenerate d orbitals Fe's Mössbauer splittings were mostly 1.6 to 3 times too large."}, "notes": ["The gradients are for atoms at rest. Vzz is the tensor's principal value of largest size. A coupling is the size of eQVzz/h, for the isotope's tabulated quadrupole moment Q (Stone, IAEA, INDC(NDS)-0833, 2021). A site's number counts its element's sites in the structure's order.", "Spin–orbit coupling is left out, which can move the gradients at and beside W. In our tests it moved some heavy elements' by next to nothing, and Bi's in Bi₂Se₃ by over half.", "We haven't compared a gradient at W with measurement, so the known error doesn't cover it.", "The gradients are those of the magnetic state, whose order, uneven filling of the orbitals or slight distortion can give a site a gradient or an asymmetry that the structure's symmetry forbids. Where it makes a site's atoms differ, the largest is given. An NQR line leaves out the hyperfine field of that order, which would split it.", "The remaining notes are on the crystal's structure and ground state.", "r²SCAN puts the magnetic metals Cr, Fe and Co too low in energy beside many of their compounds, so one that has been made can seem unstable, most of all where that element is among its competing phases.", "r²SCAN can give a metal moments that are too large, or that the real one lacks, and can choose the wrong order."], "caution": "Some of these results are doubtful; see the notes after them.", "structure": {"cell": {"a": 2.993, "c": 14.928}, "sites": [["Ti", "2g", 0, 0, 0.2008], ["Ti", "2g", 0, 0, 0.4001], ["W", "1a", 0, 0, 0], ["Co", "1d", 0.5, 0.5, 0.5], ["Co", "2h", 0.5, 0.5, 0.1002], ["Co", "2h", 0.5, 0.5, 0.299]], "relaxed_in": "r²SCAN", "starting_structure": "a calculated one from the Alexandria database"}, "values": {"sites": {"Ti1": {"Vzz_1e21_V_per_m2": -0.4, "asymmetry": 0.0, "isotope": "49Ti", "quadrupole_coupling_size_MHz": 2.37, "highest_NQR_line_MHz": 0.509}, "Ti2": {"Vzz_1e21_V_per_m2": -0.13, "asymmetry": 0.0, "isotope": "49Ti", "quadrupole_coupling_size_MHz": 0.788, "highest_NQR_line_MHz": 0.169}, "W": {"Vzz_1e21_V_per_m2": 3.02, "asymmetry": 0.0}, "Co1": {"Vzz_1e21_V_per_m2": 0.19, "asymmetry": 0.0, "Vzz_axis": "along c", "isotope": "59Co", "quadrupole_coupling_size_MHz": 1.91, "highest_NQR_line_MHz": 0.41}, "Co2": {"Vzz_1e21_V_per_m2": -0.5, "asymmetry": 0.0, "Vzz_axis": "along c", "isotope": "59Co", "quadrupole_coupling_size_MHz": 5.1, "highest_NQR_line_MHz": 1.09}, "Co3": {"Vzz_1e21_V_per_m2": -0.2, "asymmetry": 0.0, "Vzz_axis": "along c", "isotope": "59Co", "quadrupole_coupling_size_MHz": 2.02, "highest_NQR_line_MHz": 0.433}}}, "ground_state": {"method": "r²SCAN", "program": "dft", "energy_above_hull_meV_per_atom": 37, "magnetic_order": "ferromagnetic"}, "notes_on_the_results": {"notes": ["At Co1, a coarser mesh of k-points changes the gradient by 11%.", "By Löwdin's projections, Co1's d orbitals hold 7.78 electrons, and dxy + dx²−y² − (dxz + dyz)/2 − dz² is 0.00, with z along the axis of Vzz; Co2's d orbitals hold 7.70 electrons, and dxy + dx²−y² − (dxz + dyz)/2 − dz² is −0.01, with z along the axis of Vzz; Co3's d orbitals hold 7.78 electrons, and dxy + dx²−y² − (dxz + dyz)/2 − dz² is 0.00, with z along the axis of Vzz. These counts move charge from anions to cations, so they compare only between sites with like neighbours, and to about 0.03 electron. A positive imbalance makes Vzz more positive, but uneven p orbitals, which aren't counted, often outweigh it.", "At Ti1, Ti2 and W, a coarser mesh of k-points may change the gradient by up to a quarter, or by 0.04 × 10²¹ V/m² where it is small."]}, "run_times": {"this_property": ["r²SCAN single point with electric field gradients, 2 runs (10 atoms, spin-polarised): 77 s (2,888 k-points) and 1.9 min (1,350 k-points) on 16 vCPUs (Intel Xeon).", "r²SCAN single point (10 atoms, 676 k-points, spin-polarised): 52 s on 4 vCPUs (AMD EPYC).", "Together these used 55 vCPU-minutes."]}}